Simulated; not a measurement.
{"formula": "LiBr", "space_group": "Fm-3m", "property": "spin–orbit splittings at the band edges", "method": {"name": "r²SCAN with spin–orbit coupling", "program": "dft", "known_error": "In our tests on 11 semiconductors with no atom heavier than tellurium, r²SCAN's split-off energies were typically 5% under the measured ones (in Carrier and Wei, arXiv:cond-mat/0403409), while its gaps are usually too narrow, and its spin splittings have had only one test against measurement (Sakano et al., arXiv:1205.3005)."}, "notes": ["The bands, and so the gap, were made self-consistent with spin–orbit coupling, with no atom moved.", "The crystal has an inversion, which with time reversal keeps every level twofold, so no band's spins are split.", "The remaining notes are on the crystal's structure and ground state.", "A real form can lie above another if it is made at high pressure or temperature. DFT can also misrank two forms, as r²SCAN puts rutile above anatase, and hcp Co above bcc.", "The gap of a halide in r²SCAN is typically 25 to 35% too narrow, by our tests."], "caution": "The crystal's structure or ground state is in some doubt; see the notes after the results.", "values": {"r²SCAN_gap_without_the_coupling_eV": 5.87, "r²SCAN_gap_with_the_coupling_eV": 5.7, "valence_top_at": "Γ", "conduction_bottom_at": "Γ", "valence_spin_splitting_meV": 0, "valence_spin_splitting_coefficient_α_eV_Å": 0, "conduction_spin_splitting_meV": 0, "conduction_spin_splitting_coefficient_α_eV_Å": 0}, "measured": ["The measured band gap is 7.6 eV, at an unstated temperature, taken here to be of the form with space group Fm-3m (quoted by Aguado et al., arXiv:cond-mat/9809176, 1998).", "A measured gap includes the effects of vibrations and of spin–orbit coupling, which usually narrow it, and an optical one is lower again by the exciton's binding. Where the gap is indirect, a value that isn't said to be direct or indirect may be the lowest direct gap.", "Measured: band gap 7.6 eV.", "Measured: band gap 7.6 eV (NaCl structure)."], "structure": {"cell": {"a": 5.48}, "sites": [["Li", "4a", 0, 0, 0], ["Br", "4b", 0.5, 0.5, 0.5]], "relaxed_in": "r²SCAN", "starting_structure": "a measured one from the Crystallography Open Database"}, "ground_state": {"method": "r²SCAN", "program": "dft", "energy_above_hull_meV_per_atom": 7, "magnetic_order": "none"}, "notes_on_the_results": {"notes": ["Without the coupling, neither edge is a threefold level that lies clear of the other bands, so no split-off energy is given.", "The remaining notes are on the crystal's structure and ground state.", "The crystal lies 7 meV per atom above another structure of this formula, one from the Materials Project in space group P6_3mc.", "The competing phase LiBr in space group P6_3mc has its ions in tetrahedra, and isn't the usual form, which is rock salt."]}, "run_times": {"this_property": ["r²SCAN+SOC single point with band energies (2 atoms, 6×6×6 k-mesh, with a search for the band edges over many further k-points): 4 s on 4 vCPUs (AMD EPYC)."]}}